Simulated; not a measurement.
{"formula": "Hf3P2", "space_group": "Pnma", "property": "surface energy and work function", "of": {"face": "(0 1 3)", "termination": "P, with P at 0.09 Å and 2 Hf at 0.28 Å beneath it as cut"}, "method": {"name": "r²SCAN on a slab", "program": "dft", "known_error": "In our r²SCAN tests, work functions were 0.2 eV too low on average and up to 0.7 (37 faces of 16 crystals), and five elements' mean surface energies within 21% of measurement; compounds' are untested."}, "notes": ["The surface stress is rough: in our test on one face of a metal, it went from 0.8 to 1.9 N/m with the mesh and the thickness.", "The cut breaks 27.0 Hf–Hf (3.04 to 3.66 Å) and 18.9 Hf–P (2.59 to 3.06 Å) bonds per nm², for the two new faces together.", "The slab is bare and stoichiometric. A learned potential (PET-OMat) chose its cut and starting positions, from which r²SCAN relaxed it. A reconstruction may have been missed, and no other thickness was tried.", "The values leave out spin–orbit coupling."], "structure": {"cell": {"a": 10.174, "b": 3.583, "c": 9.823}, "sites": [["Hf", "4c", 0.0454, 0.25, 0.1269], ["Hf", "4c", 0.216, 0.25, 0.7983], ["Hf", "4c", 0.3745, 0.25, 0.0659], ["P", "4c", 0.307, 0.25, 0.5015], ["P", "4c", 0.4724, 0.25, 0.8222]], "relaxed_in": "r²SCAN", "starting_structure": "a measured one from the Crystallography Open Database", "slab": {"atoms": 100, "thickness_A": 12.1, "surface_cell": {"a": 10.17, "b": 14.56, "gamma": 90.0}}}, "values": {"surface_energy_J_per_m2": 1.65, "work_function_eV": 3.69, "tensile_surface_stress_averaged_over_directions_N_per_m": 2.2, "outer_atoms_move_out_from_slab_middle_A": {"P": -0.01}}, "ground_state": {"method": "r²SCAN", "program": "dft", "energy_above_hull_meV_per_atom": 0, "magnetic_order": "none"}, "run_times": {"this_property": ["The learned potential PET-OMat, first guess at the structure, which DFT may not use (20 atoms): 10 s on 4 vCPUs (AMD EPYC).", "The learned potential PET-OMat, screening and relaxations of candidate slabs, 3 runs (at most 112 atoms): from 66 s (1 face) to 3.9 min (13 faces) on 16 vCPUs (AMD EPYC), summing to 6.4 min.", "r²SCAN relaxation in a fixed cell, 3 runs (cell with vacuum): from 73 s (40 atoms, 44 k-points, 5 steps) to 3.4 min (100 atoms, 12 k-points, 5 steps) on 16 vCPUs (AMD EPYC), summing to 6.3 min.", "r²SCAN single point, 3 runs (cell with vacuum): from 74 s (40 atoms, 96 k-points) to 3.5 min (100 atoms, 24 k-points) on 16 vCPUs, summing to 8.2 min.", "r²SCAN single point (20 atoms, 648 k-points): 5 s on one H100 GPU.", "r²SCAN single point, 2 runs (20 atoms, 672 k-points): 2.0 to 5.8 min each on 4 vCPUs.", "Together these used 6.1 vCPU-hours and 5 s of an H100.", "These runs were for 3 cuts of its faces together."]}}